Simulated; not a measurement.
{"property": "formation energy and charge levels of a defect in a 2D semiconductor or insulator", "host": "monolayer MoS₂ (2H)", "formula": "MoS2", "defect": "As on a site of S", "symbol": "As_S", "series": ["Atoms on a site of S, in monolayer MoS₂, with what is put in changing", "Monolayers with As on the site of an anion, with the host changing", "As_S in monolayer MoS₂, with the biaxial strain changing"], "method": "Plane-wave PAW DFT in our DFT code, on a free-standing monolayer that repeats only in its plane, with no symmetry and no vibrations. r²SCAN+rVV10 made 50 rough relaxations in a cell of 48 sites at one k-point, from different sites, remade bonds, random moves and net spins, and from the lowest neutral shapes among 120 relaxations in the learned potential PET-MAD and in another. r²SCAN+rVV10 relaxed the lowest few at each charge in the main cell of 108 sites at Γ, and HSE06, which has no dispersion here, relaxed the lowest few of those, and each charge's shape at the next. r²SCAN+rVV10 also tried HSE06's lowest. rev-vdW-DF2 relaxed only r²SCAN+rVV10's lowest, or failing that HSE06's. Each of these three functionals has its own lattice, which is held. Forces were brought under 0.025 eV/Å. The charges from −2 to +2 were tried. The screened hybrid is a single point on HSE06's structure. It is r²SCAN with a share of exact exchange that follows the sheet's calculated screening, from 6% at short range to 100% at long range. Spin–orbit coupling is only in the values that name it, which are single points with any moment along the normal. Each listed charge's lowest state in the main cell was tested by our DFT code's search for lower electronic states. A charged cell is corrected to a lone defect by our own form of the dielectric-slab correction (after Komsa and others, Phys. Rev. X 4, 031044), with r²SCAN+rVV10's static polarisabilities and the far atoms' potentials.", "lab_check_and_known_error": "This kind missed its lab check for levels, sites and ionisation energies, and passed it for the type of doping. The levels were measured by tunnelling in Mo and W dichalcogenides on substrates, while these sheets are free, and are themselves uncertain by 0.1 to 0.35 eV. With spin–orbit shifts added, HSE06's one-electron levels missed 21 measured depths by 0.30 eV on average (14% of the gap, against a mark of 10%), mostly by being shallower, and ordered 87% of clearly different pairs rightly. Its charge transition levels missed 12 by 0.29 eV (15%), the screened hybrid's by 0.27 (14%), and both ordered only 55% rightly. HSE06 had the measured type of doping in 24 of 26 cases, and the site, shape or spin in 10 of 14, some of them measured on thicker crystals, and two hosts' ionisation energies missed by 3% on average. Before doubtful measurements were set aside those were 25 of 29, 10 of 15 and, for three hosts, 6%. No formation energy was checked against a measurement. In r²SCAN+rVV10, and mostly in Mo and W dichalcogenides, a cell about twice as large moved formation energies and levels by 0.02 eV on average (under 1% of the mean energy or gap), though a shallow carrier's can move by 0.2. In that functional VASP repeated 49 formation energies to 0.02 eV on average (0.7% of their mean size), and 99 levels to under 0.01 eV (0.3% of the gap). In 59 cases from across this kind, a search with three times the starts found an HSE06 state that was over 0.1 eV lower (4% of a typical gap) at 10 of 195 charges, by up to 0.85 eV, though at none in a Mo or W dichalcogenide.", "definitions": "A defect counts as named while its guests stay near their sites and no other atom leaves its own by most of a bond. Other defects of the same atoms, such as swaps, weren't searched in full. Charge transition levels are thermodynamic, between the lowest shapes and spins found at each charge, and include the weakly screened energy of charging a sheet in vacuum. Of the band gaps, only the screened hybrid's and G₀W₀'s have that energy too, so a level just beyond another method's edge (a negative depth) can be inside a free sheet's gap. The screened hybrid's depths can be a few tenths of an eV too large, as its gap is mostly wider than G₀W₀'s and lacks spin–orbit coupling. A substrate or a dielectric would narrow the gap, and make donors and acceptors shallower. A carrier spreads over the cell if its mean weight on the outer half of the atoms is over 60% of that on all. A charge that is only such a carrier isn't counted, and a method that doesn't hold a charge has no value for its levels. A defect that is positive at mid-gap acts as a donor, and one that is negative as an acceptor, while a neutral one may still be a deep trap. There two charges are given where a level lies within 0.1 eV, and a neutral defect's spread carrier counts as given up. The screening length is 2π times the in-plane polarisability. One-electron levels are Kohn–Sham eigenvalues above that method's valence band, aligned by the far atoms with no charge correction. They're among the ten bands on either side of the last filled one, less those that spread over the cell. Without spin or spin–orbit coupling each holds two electrons. HSE06's solid reservoirs have r²SCAN+rVV10's cells, which are scaled to its own minimum unless they hold layers, chains or molecules. In a limit that is rich in one of the host's elements, the monolayer sets the other's, and no further compound is considered. A method in which the monolayer is unstable against its elements has no such limits. Heights count from the bent sheet, and nearest atoms are in Å from the defect's middle, with z along the normal. Moments are Hirshfeld's. A small v is a vacancy.", "notes": ["As_S(+1) has another spin within 0.05 eV in HSE06, so its spin is undecided.", "At the charge +2, r²SCAN+rVV10 didn't hold a further hole at the defect.", "At the charge -2, r²SCAN+rVV10 didn't hold a further electron at the defect.", "In the screened hybrid the charge +1 is stable over less than 0.15 eV, which is within the method's error."], "host_values": {"lattice_constants_Å": {"HSE06": [3.15], "r²SCAN+rVV10": [3.172], "rev-vdW-DF2": [3.17]}, "bonds_in_HSE06_Å": {"Mo–S": [2.39]}, "band_gap_eV": {"HSE06": 2.22, "screened hybrid": 2.75, "r²SCAN+rVV10": 1.77, "rev-vdW-DF2": 1.73, "r²SCAN+rVV10 with spin–orbit coupling": 1.73, "G₀W₀ from r²SCAN, on HSE06's structure": 2.49}, "valence_band_from_the_vacuum_eV": {"HSE06": -6.38, "screened hybrid": -6.66, "r²SCAN+rVV10": -6.16, "rev-vdW-DF2": -6.16, "r²SCAN+rVV10 with spin–orbit coupling": -6.12}, "static_screening_length_in_r²SCAN+rVV10_Å": 42.2, "formation_energy_eV_per_formula_unit": {"HSE06": -2.92, "r²SCAN+rVV10": -2.78, "rev-vdW-DF2": -2.68}}, "formation_energy_when_neutral_eV": {"from solid As (R-3m) and α-S": {"HSE06": 2.24, "r²SCAN+rVV10": 2.25, "rev-vdW-DF2": 2.16}, "on the two limits": "They are lower bounds, since a guest's own compounds with the host's elements may form first, which can raise them by several eV.", "Mo-rich, with As from solid As (R-3m)": {"HSE06": 0.78, "r²SCAN+rVV10": 0.87, "rev-vdW-DF2": 0.82}, "S-rich, with As from solid As (R-3m)": {"HSE06": 2.24, "r²SCAN+rVV10": 2.25, "rev-vdW-DF2": 2.16}}, "charge_with_the_Fermi_level_at_mid_gap": {"HSE06": "-1", "screened hybrid": "-1", "r²SCAN+rVV10": "-1", "rev-vdW-DF2": "-1"}, "charges_stable_within_the_gap": {"HSE06": [0, -1], "screened hybrid": [1, 0, -1]}, "charge_transition_levels": [{"transition": "(+1/0)", "from_the_vacuum_eV": {"HSE06": -6.58, "screened hybrid": -6.54, "rev-vdW-DF2": -6.42}, "above_the_valence_band_eV": {"HSE06": -0.2, "screened hybrid": 0.12, "rev-vdW-DF2": -0.26}, "below_the_conduction_band_eV": {"HSE06": 2.42, "screened hybrid": 2.64, "rev-vdW-DF2": 1.99}}, {"transition": "(0/-1)", "from_the_vacuum_eV": {"HSE06": -5.71, "screened hybrid": -5.68, "r²SCAN+rVV10": -5.66, "rev-vdW-DF2": -5.63, "r²SCAN+rVV10 with spin–orbit coupling": -5.64}, "above_the_valence_band_eV": {"HSE06": 0.67, "screened hybrid": 0.98, "r²SCAN+rVV10": 0.5, "rev-vdW-DF2": 0.53, "r²SCAN+rVV10 with spin–orbit coupling": 0.49}, "below_the_conduction_band_eV": {"HSE06": 1.55, "screened hybrid": 1.77, "r²SCAN+rVV10": 1.27, "rev-vdW-DF2": 1.2, "r²SCAN+rVV10 with spin–orbit coupling": 1.24}}], "agreement_of_the_methods": "HSE06, r²SCAN+rVV10 and rev-vdW-DF2 agree on the sign of the formation energy from the elements, and span 0.09 eV, or 4% of the largest. HSE06, screened hybrid, r²SCAN+rVV10 and rev-vdW-DF2 agree on its charge at mid-gap. From the vacuum, the 3 functionals' (+1/0) levels span 0.16 eV, or 7% of HSE06's gap. From the vacuum, the 4 functionals' (0/-1) levels span 0.08 eV, or 4% of HSE06's gap.", "states": [{"charge": 1, "method": "HSE06", "net_spin_μB": 2, "structure": "One As lies 0.31 Å outwards from a site of S, with 3 Mo at 2.59 Å.", "largest_moments_μB": ["As 0.29", "Mo 0.20", "Mo 0.20", "Mo 0.20", "Mo 0.10", "Mo 0.10", "Mo 0.10"], "Bader_charges_e": ["As -0.09"], "one_electron_levels_in_the_gap_eV": {"HSE06": ["0.37 (×2): down, empty, 58% on Mo, 28% on S, 14% on As"]}, "charge_correction_eV": 0.73, "nearest_atoms": ["As 0.00 0.00 1.84", "Mo 1.55 0.89 -0.04", "Mo 0.00 -1.79 -0.04", "Mo -1.55 0.89 -0.04", "S -1.57 2.71 1.53", "S 1.57 -2.72 1.53", "S 3.13 0.00 1.53", "S 1.57 2.71 1.53", "S -3.13 0.00 1.53", "S -1.57 -2.71 1.53", "S 0.00 0.00 -1.59"], "next_states_found": [{"higher_by_eV": {"HSE06": 0.04}, "net_spin_μB": 0, "structure": "One As lies 0.27 Å outwards from a site of S, with 3 Mo at 2.56 (×2) and 2.60 Å."}]}, {"charge": 0, "method": "HSE06", "net_spin_μB": 1, "structure": "One As lies 0.26 Å outwards from a site of S, with 3 Mo at 2.54, 2.58 and 2.60 Å.", "largest_moments_μB": ["Mo 0.24", "Mo 0.17", "As 0.17", "Mo 0.08", "Mo 0.07"], "Bader_charges_e": ["As -0.17"], "one_electron_levels_in_the_gap_eV": {"HSE06": ["0.54: down, empty, 55% on Mo, 28% on S, 17% on As"], "r²SCAN+rVV10 with spin–orbit coupling": ["0.17: empty"]}, "nearest_atoms": ["As 0.00 0.00 1.80", "Mo 1.54 0.91 0.00", "Mo -0.08 -1.82 -0.02", "Mo -1.63 0.87 -0.03", "S -0.03 -0.01 -1.55", "S -1.60 2.69 1.53", "S 1.51 -2.71 1.54", "S 3.12 0.00 1.55", "S 1.55 2.73 1.55", "S -3.18 -0.02 1.54", "S -1.63 -2.74 1.54"]}, {"charge": -1, "method": "HSE06", "net_spin_μB": 0, "structure": "One As lies 0.20 Å outwards from a site of S, with 3 Mo at 2.54 Å.", "Bader_charges_e": ["As -0.25"], "one_electron_levels_in_the_gap_eV": {"HSE06": ["0.02: filled, 58% on Mo, 37% on S, 5% on As"], "r²SCAN+rVV10 with spin–orbit coupling": ["0.03 (×2): filled", "0.07 (×2): filled", "0.16 (×2): filled"]}, "charge_correction_eV": 0.77, "nearest_atoms": ["As 0.00 0.00 1.75", "Mo 0.00 -1.83 -0.01", "Mo 1.59 0.92 -0.01", "Mo -1.59 0.92 -0.01", "S 0.00 0.00 -1.53", "S -1.57 2.73 1.55", "S 1.57 -2.72 1.54", "S 3.15 0.00 1.55", "S 1.57 2.73 1.55", "S -3.15 0.00 1.55", "S -1.57 -2.72 1.55"]}], "run_times": ["r²SCAN+rVV10 single point in our DFT code (48 atoms): 16 s on 4 vCPUs (AMD EPYC).", "r²SCAN+rVV10 rough relaxations of the search, up to eight in turn, in our DFT code, 13 runs (48 atoms): 29 to 1,392 s each on 4 vCPUs (AMD EPYC, Intel Xeon).", "relaxations with a learned potential, and not DFT (48 atoms): 4 s on one shared H100.", "relaxations with the learned potential PET-MAD, and not DFT (48 atoms): 58 s on 16 vCPUs (Intel Xeon).", "r²SCAN+rVV10 single point in our DFT code, 4 runs (108 atoms): 25 to 41 s each on 16 vCPUs (AMD EPYC).", "r²SCAN+rVV10 relaxation in our DFT code, 7 runs (108 atoms): 36 to 392 s each on 16 vCPUs (AMD EPYC, Intel Xeon).", "HSE06 single point in our DFT code (108 atoms): 13 s on one H200.", "HSE06 relaxation in our DFT code, 2 runs (108 atoms): 12 to 17 s each on one H200.", "HSE06 relaxation in our DFT code, 2 runs (108 atoms): 16 to 18 s each on one H100.", "HSE06 search for a lower electronic state in our DFT code, 3 runs (108 atoms): 29 to 36 s each on one H200.", "HSE06 search for a lower electronic state in our DFT code (108 atoms): 198 s on one H100.", "screened hybrid single point in our DFT code (108 atoms): 22 s on one H200.", "screened hybrid single point with a search for a lower electronic state in our DFT code, 2 runs (108 atoms): 33 to 95 s each on one H100.", "rev-vdW-DF2 single point in our DFT code (108 atoms): 21 s on 16 vCPUs (AMD EPYC).", "rev-vdW-DF2 relaxation with a search for a lower electronic state in our DFT code, 3 runs (108 atoms): 48 to 114 s each on 16 vCPUs (AMD EPYC).", "r²SCAN+rVV10 search for a lower electronic state in our DFT code, 2 runs (108 atoms): 137 to 215 s each on 16 vCPUs (AMD EPYC).", "screened hybrid single point with a search for a lower electronic state in our DFT code (108 atoms): 78 s on one H200.", "r²SCAN+rVV10 spin–orbit single point in our DFT code (108 atoms): 10 s on one H200.", "r²SCAN+rVV10 spin–orbit single point with a search for a lower electronic state in our DFT code, 2 runs (108 atoms): 15 to 30 s each on one H200."]}